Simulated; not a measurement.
{"formula": "Cu2CdSiSeS3", "space_group": "Pmn2_1", "property": "random alloy", "of": {"alloy": "Cu2CdSi(Se1-xSx)4", "x": 0.75}, "method": {"name": "r²SCAN on a special quasirandom cell of 96 atoms, at 0 K and without the entropy of mixing; the gap is HSE06's without spin–orbit coupling, self-consistent on one k-point, plus what a dense mesh adds in the end members, and with degenerate band edges averaged", "program": "The DFT code, and icet 4.0 for the arrangement", "known_error": "In our tests on 80 compounds of Cu or Ag, HSE06 missed the measured gap by 0.35 eV on average, and was usually too narrow; in 15 alloys, mostly of tetrahedral semiconductors, its bowing was 0.2 eV off on average."}, "notes": ["The distances are means over each shared site's 4 nearest atoms.", "Se is spread evenly over 3 kinds of site, though real atoms may prefer one."], "structure": {"cell": {"a": 7.712, "b": 6.529, "c": 6.321}, "sites": [["Cu", "4b", 0.2513, 0.1752, 0], ["Cd", "2a", 0, 0.6526, 0.003], ["Si", "2a", 0, 0.3198, 0.5066], [{"Se": 0.25, "S": 0.75}, "2a", 0, 0.2917, 0.1622], [{"Se": 0.25, "S": 0.75}, "2a", 0, 0.6428, 0.5964], [{"Se": 0.25, "S": 0.75}, "4b", 0.2247, 0.159, 0.6347]], "relaxed_in": "r²SCAN", "starting_structure": "one between the relaxed Cu2CdSiSe4 and Cu2CdSiS4, both begun in the structure of Cu2CdSiSe4, which is a calculated one from the Materials Project"}, "values": {"band_gap_eV": 2.13, "band_gap_with_spin_orbit_eV": 2.12, "gap_type": "direct", "valence_top_at": "Γ", "conduction_bottom_at": "Γ", "bowing_at_this_x_eV": 0.08, "end_members_gaps_in_this_structure_eV": {"Cu2CdSiSe4": 1.57, "Cu2CdSiS4": 2.34}, "mixing_energy_meV_per_atom": 5.7, "interaction_parameter_eV_per_shared_site": 0.061, "formation_energy_eV_per_atom": -0.594, "density_g_per_cm3": 4.62, "volume_Å3_per_atom": 19.89, "volume_above_vegards_law_percent": 0.0, "mean_nearest_neighbour_distances_Å": {"Cu–Se": 2.43, "Cu–S": 2.3, "Cd–Se": 2.64, "Cd–S": 2.56, "Si–Se": 2.28, "Si–S": 2.15}}, "ground_state": {"method": "r²SCAN", "program": "dft", "energy_above_hull_meV_per_atom": 15}, "notes_on_the_results": {"notes": ["Among measured and predicted phases the hull is of Cu5Si2S7 (C2), CdSe (P6_3mc), SiS2 (Ibam) and Cu4Si (P2_13), and lies 9 meV per atom below the end members in this structure, from which the mixing energy is taken.", "The structure is the supercell's average, in Cu2CdSiSe4's symmetry, and the atoms lie up to 0.22 Å from its sites. A learned potential took the relaxation's first steps, and DFT finished it.", "The formation energy is relative to fcc Cu, hcp Cd, diamond Si, orthorhombic S₈ and trigonal Se.", "The Cu₅Si₂S₇ on the hull lies 8 meV per atom below a measured form, which is in space group Cc (COD 2107232)."]}, "run_times": {"this_property": ["r²SCAN single point, 3 runs (16 atoms): from 34 s (120 k-points) to 53 s (128 k-points) on 4 vCPUs (AMD EPYC), summing to 2.1 min.", "r²SCAN relaxation (16 atoms, 54 k-points, 5 steps): 16 s on 16 vCPUs (AMD EPYC).", "r²SCAN single point with band energies (16 atoms, 72 k-points, bands at 93 k-points): 30 s on 16 vCPUs (AMD EPYC).", "r²SCAN single point with band energies (16 atoms, 72 k-points, bands at 4 k-points): 37 s on 4 vCPUs (AMD EPYC).", "The learned potential PET-MAD, first guess at the structure, which DFT may not use (16 atoms): 21 s on 4 vCPUs (Intel Xeon).", "r²SCAN single point, 4 runs (16 atoms): from 32 s (36 k-points, spin-polarised) to 38 s (48 k-points) on 4 vCPUs, summing to 2.3 min.", "r²SCAN relaxation (16 atoms, 36 k-points, 5 steps): 26 s on 4 vCPUs (Intel Xeon).", "r²SCAN relaxation (96 atoms, 2×2×2 k-mesh, 4 steps): 2.9 min on 16 vCPUs (Intel Xeon).", "r²SCAN single point with band energies, 2 runs: 20 s (16 atoms, 36 k-points, bands at 72 k-points) and 27 s (96 atoms, 1 k-point, bands at 2 k-points) on 16 vCPUs (Intel Xeon).", "r²SCAN single point with band energies, 3 runs (16 atoms): from 13 s to 19 s (both of those: 6 k-points, bands at 2 k-points) on 4 vCPUs (Intel Xeon), summing to 51 s.", "The learned potential PET-MAD, relaxations of the shaken end members, with the choice of their supercell (96 atoms): 57 s on 4 vCPUs (AMD EPYC).", "HSE06 single point with band energies, 4 runs (16 atoms, bands at 2 k-points): from 24 s (6 k-points) to 87 s (54 k-points) on 16 vCPUs (Intel Xeon), summing to 3.5 min.", "icet and the learned potential PET-MAD, search for a special quasirandom structure, and its relaxation to start DFT from (96 atoms): 76 s on 4 vCPUs (Intel Xeon).", "r²SCAN+SOC single point with band energies, 2 runs (16 atoms, 6 k-points, bands at 2 k-points): 42 to 61 s each on 4 vCPUs (Intel Xeon).", "HSE06 single point with unfolded bands (96 atoms, 1 k-point, bands at 2 k-points): 23 min on 32 vCPUs (Intel Xeon).", "Together these used 15 vCPU-hours.", "Its runs, timed or not, include those on its pure end members."]}}